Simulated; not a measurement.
{"formula": "MgZn2N2", "space_group": "P-3m1", "property": "point defect", "of": {"defect": "Mg on Zn's site"}, "method": {"name": "DD-RSH-CAM supercell at one k-point, with the atoms held where r²SCAN left them after a search in PBEsol, and corrected for its size", "program": "VASP 6.6.1, with our DFT code for the band gap and the permittivities, and pydefect 0.10.1 for the correction"}, "notes": ["Charges from +2 to −2 were calculated, in a supercell of 90 atoms whose images lie 9.9 Å apart. There, at one mean-value k-point, away from Γ, VASP relaxed 16 defect structures with PBEsol, and then, with r²SCAN, the best at each charge that the defect held. A relaxation stops, often at its first step in the second functional, once it is predicted to gain under 4 meV more in the first or 8 meV in the second, and that gain is counted. One that runs out of steps may have up to 50 meV left. The size correction (after Kumagai and Oba) uses a static permittivity of 18 to 59 by axis.", "An electron that might trap itself beside it wasn't sought. Only the nearest neighbours are listed, so longer bonds may be left out."], "values": {"host_band_gap_eV": 1.62, "stable_charges": [0], "transition_levels": []}, "structure": {"cell": {"a": 3.309, "c": 5.73}, "sites": [["Mg", "1a", 0, 0, 0], ["Zn", "2d", "1/3", "2/3", 0.3476], ["N", "2d", "1/3", "2/3", 0.7665]], "relaxed_in": "r²SCAN", "starting_structure": "a calculated one from the Alexandria database"}, "ground_state": {"method": "r²SCAN", "program": "our DFT code", "energy_above_hull_meV_per_atom": 30, "magnetic_order": "none"}, "notes_on_the_results": {"notes": ["VASP then ran DD-RSH-CAM on one of the defect's structures and on the perfect cell, with the atoms held. Those are the states that were stable in r²SCAN or might become so, and the hybrid hasn't tested any other charge. The valence-band top is the perfect cell's highest level, moved by r²SCAN's step from its k-point to the true top, and the gap of 1.6 eV is DD-RSH-CAM's by our DFT code. DD-RSH-CAM's share of exact exchange falls from 100% at short range to 14% at long range, which is the inverse of the crystal's electronic permittivity, and is half way between at 0.3 Å.", "The defect is neutral at every Fermi level, with no level found in the gap. No positive state was found to be stable in the gap. No negative state was found to be stable in the gap.", "Counting from the valence-band top, the study from r²SCAN's energies, in HSE06's gap of 1.5 eV, has no level in the gap.", "At a charge of 0, it has 4 N at 2.06 to 2.20 Å, where Zn had 4 N at 2.02 to 2.40 Å.", "The remaining notes are on the crystal's structure and ground state.", "At its size, the gap in r²SCAN is typically 20 to 40% too narrow, by our tests, and can be under half the real one."], "on_the_method": {"known_error": "This sort of defect wasn't checked systematically, but donors' levels deeper than 0.1 eV were 0.4 eV from measured ones on average, and anion vacancies' 0.2 eV."}}, "run_times": {"this_property": ["Our DFT code, r²SCAN DFPT permittivity and Born charges with their ground state (5 atoms, 847 k-points, further k-points of its own for the field's response): 12 s on 16 vCPUs (AMD EPYC).", "Our DFT code, RPA@r²SCAN dielectric matrix at one q-point with its ground state (5 atoms, 9 k-points, 488 empty bands, 150 eV screening cutoff): 7 s on 4 vCPUs (Intel Xeon).", "Our DFT code, DD-RSH-CAM single point (5 atoms, 320 k-points): 13 s on 16 vCPUs (Intel Xeon).", "Our DFT code, r²SCAN single point (5 atoms, 196 k-points): 4 s on 4 vCPUs (AMD EPYC).", "Our DFT code, HSE06 single point (5 atoms, 320 k-points): 12 s on 16 vCPUs (AMD EPYC).", "Our DFT code, r²SCAN single point with band energies (5 atoms, 375 k-points, bands at 4 k-points): 5 s on 4 vCPUs (AMD EPYC).", "Our DFT code, r²SCAN DFPT Γ-point phonons, permittivity and Born charges with their ground state (5 atoms, 847 k-points, further k-points of its own for the field's response): 34 s on 4 vCPUs (Intel Xeon 6975P-C).", "pydefect, finite-size charge corrections, 16 runs: 2 to 4 s each on 4 vCPUs (AMD EPYC), summing to 38 s.", "Its runs, timed or not, include those on the perfect crystal, and the semilocal search for the defect's structures."]}}